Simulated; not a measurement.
{"guest": "H", "face": "ScSi(010)", "about": "H on the face and between the atoms under it. That bears on whether it gathers at the face of a growing film of ScSi, or is buried in it. The face was cut from the crystal with a = 3.98, b = 9.87, c = 3.66 Å, with Sc outermost.", "coverage": "6 H atoms in the cell, or 10.3 on each nm². One goes under the face while the others stay on their sites.", "method": "Plane-wave PAW DFT in VASP 6.6.1, with its usual datasets at 450 eV. rev-vdW-DF2 made the structures, from the proposals of the learned potential PET-MAD. RPBE, BEEF-vdW and r²SCAN+rVV10 are single points on those, with all lengths scaled to each one's own lattice. The face is an ideal one, in a small cell with no other defect, and energies are electronic unless they say otherwise. The slab is Sc24Si24, 12.5 Å thick with its lowest 16 atoms held, in a cell of 0.58 nm² by 26.1 Å. Its k-mesh is 3×3 for structures and 4×4 shifted for energies, which are extrapolated from a Gaussian smearing of 0.2 eV, and have a dipole correction. The slab's runs have no spin, and each state was tested for a magnet from one start in rev-vdW-DF2. Against rev-vdW-DF2's, lengths are +1.2% in RPBE, +0.1% in BEEF-vdW, +0.2% in r²SCAN+rVV10. A depth is measured from the surface that a ball of radius 4 Å traces as it rolls over the film's nuclei. An atom is on the face where that is negative, shallow down to 2.15 Å, and deep from there to 4.3 Å.", "search": "PET-MAD relaxed 64 layers on the lone atom's sites, and DFT 3 of them. The layer is the lowest whose atoms all stay apart and on the face. The atom that goes under is PET-MAD's most weakly bound, among those whose removal moves no other by over 0.9 Å, if there are any. PET-MAD relaxed 480 starts of that atom, on the face and under it, and found 24 minima that leave the other atoms on their sites. DFT relaxed the lowest few of each zone, and also started in up to three shallow holes where PET-MAD has no minimum. A zone's state is the lowest that ended there. Any structure in which whole planes of the film had slid was set aside, even if lower, since these values are for the unfaulted film. PET-MAD then tried 33 bands between near minima, and 48 pushes of the atom. A top is the highest saddle that DFT converged on the lowest route that was found between two states, and was followed down on both sides. A route may begin at any site on the face whose depth is less than −0.8 Å, since moves along the face are taken to be easier. A lower state or route may exist, and a hop this near the face needn't have the bulk's barrier.", "known_errors": ["Our check against measurements, mostly quoted ones, had only lone atoms in pure metals, with no halogen and only two on a lattice site. It added the interstitials' zero-point energies. For the deepest H's energy against the enthalpy of solution in the bulk, in 14 cases (H), rev-vdW-DF2 was off by a mean 0.11 eV (24% of their mean size), and by 21% in the changes between them, which met our mark. The first figure is 42% in RPBE, 52% in BEEF-vdW and 23% in r²SCAN+rVV10. For the face's state against the deepest, beside the enthalpy of segregation, in 15 cases (C, S, Si and H), rev-vdW-DF2 was off by a mean 0.29 eV (23% of their mean size), and by 56% in the changes between them, which missed our mark. The first figure is 25% in RPBE, 25% in BEEF-vdW and 30% in r²SCAN+rVV10. Those on a lattice site were off by 0.70 eV (50%) and 0.75 eV (79%), against measurements that we had marked beforehand as weak.", "For the barriers against measured ones, most of which are of diffusion in the bulk and were set beside the inner hop's, in 15 cases (C, H, N and O), rev-vdW-DF2 was off by a mean 0.24 eV (18% of their mean size), and by 34% in the changes between them, which missed our mark. The first figure is 17% in RPBE, 19% in BEEF-vdW and 19% in r²SCAN+rVV10.", "In random samples, the differences between a case's states and tops moved by a mean 0.01 eV (1% of their mean size) and at most 0.10 eV, in 174 cases, with two more k-points each way in rev-vdW-DF2. Lone atoms' formation energies then moved by a mean 0.01 eV (1% of their mean size) and at most 0.14 eV, in 171 cases. The Bader charges' grid wasn't tested.", "Our DFT code, a second code with its own datasets, differed on the energies between states and tops by a mean 0.02 eV (1% of their mean size) and at most 0.14 eV, in 122 cases, and in r²SCAN+rVV10 by a mean 0.02 eV (1% of their mean size) and at most 0.15 eV, in 122 cases. It didn't repeat the formation energies.", "On lattice sites, a larger slab moved those differences in rev-vdW-DF2 by a mean 0.11 eV (13% of their mean size) and at most 0.53 eV, in 18 cases, and the formation energies by a mean 0.09 eV (5% of their mean size) and at most 0.59 eV, in 20 cases.", "Between the atoms, a larger slab moved those differences in rev-vdW-DF2 by a mean 0.08 eV (4% of their mean size) and at most 0.37 eV, in 9 cases, and the formation energies by a mean 0.05 eV (4% of their mean size) and at most 0.20 eV, in 9 cases.", "With three times the starts, on the same potential, 1 of 119 states and 1 of 15 tops were new or over 0.05 eV lower."], "states": {"on the face": {"mean_formation_energy_eV": {"from": "½ H2, in the gas", "rev-vdW-DF2": -0.14, "RPBE": 0.01, "BEEF-vdW": -0.01, "r²SCAN+rVV10": -0.16, "range": "0.17 eV, of values near zero", "signs": "too near zero to tell"}, "in_rev-vdW-DF2": {"depth_Å": -1.12, "height_over_the_clean_face's_outermost_atoms_Å": 0.64, "nearest_neighbours_Å": {"Si": [1.73], "Sc": [2.1, 2.1]}, "nearest_other_guest_Å": 2.42, "bader_charge_e": -0.61, "largest_move_of_a_film_atom_Å": 0.21, "strain_energy_of_the_film_without_its_guests_on_the_structures_mesh_eV": 0.78, "wavenumbers_cm-1": "762 1004 1076", "it_and_its_neighbours_Å": "H 0.00 0.00 0.64; Si 0.00 1.21 -0.60; Sc -1.99 -0.49 0.16; Sc 1.99 -0.49 0.16; H -1.98 1.21 1.32; H 3.98 0.00 0.64; H 0.00 2.42 0.64; H -3.98 2.42 0.64; H 1.99 1.21 1.32"}}, "shallow": {"energy_over_that_on_the_face_eV": {"rev-vdW-DF2": 0.57, "RPBE": 0.59, "BEEF-vdW": 0.62, "r²SCAN+rVV10": 0.65, "range": "0.08 eV, 13% of their mean size", "signs": "agree"}, "in_rev-vdW-DF2": {"depth_Å": 1.64, "height_over_the_clean_face's_outermost_atoms_Å": -1.81, "nearest_neighbours_Å": {"Si": [1.86], "Sc": [1.99, 2.0, 2.0]}, "nearest_other_guest_Å": 3.42, "bader_charge_e": -0.63, "largest_move_of_a_film_atom_Å": 0.3, "strain_energy_of_the_film_without_its_guests_on_the_structures_mesh_eV": 0.89, "wavenumbers_cm-1": "610 1074 1225", "it_and_its_neighbours_Å": "H 0.00 0.00 -1.81; Si 1.83 -0.03 -2.13; Sc -0.31 0.12 0.16; Sc -0.27 -1.81 -2.60; Sc -0.30 1.81 -2.60; H -0.25 1.78 1.33; H -2.27 0.65 0.66; H 1.71 3.68 0.97; H -2.26 3.06 0.66; H 3.68 1.77 1.33"}}, "deep": {"energy_over_that_on_the_face_eV": {"rev-vdW-DF2": -0.1, "RPBE": -0.08, "BEEF-vdW": -0.07, "r²SCAN+rVV10": -0.1, "range": "0.03 eV, of values near zero", "signs": "agree"}, "in_rev-vdW-DF2": {"depth_Å": 3.05, "height_over_the_clean_face's_outermost_atoms_Å": -3.62, "nearest_neighbours_Å": {"Sc": [2.11, 2.17, 2.2, 2.2], "Si": [2.46, 2.53]}, "nearest_other_guest_Å": 5.07, "bader_charge_e": -0.58, "largest_move_of_a_film_atom_Å": 0.33, "strain_energy_of_the_film_without_its_guests_on_the_structures_mesh_eV": 0.96, "wavenumbers_cm-1": "753 769 911", "it_and_its_neighbours_Å": "H 0.00 0.00 -3.62; Sc 0.00 -1.74 -4.82; Sc 0.00 1.83 -4.78; Sc 1.96 0.06 -2.63; Sc -1.96 0.06 -2.63; Si 0.00 -1.87 -2.03; Si 0.00 1.93 -1.98; H -1.99 -0.02 1.37; H 3.97 -1.12 0.64; H 0.00 1.91 1.08; H 3.97 1.27 0.67; H 1.99 -0.02 1.37"}}}, "barriers": {"rates": "By transition-state theory for one atom, at kT/h over the highest in free energy of the top and the two states, with no tunnelling or count of equivalent paths. Only that atom vibrates, harmonically and as in rev-vdW-DF2, with modes under 50 cm⁻¹ raised to that. At a top it has the two modes across its own motion.", "°C": [200, 300, 400], "from the face to the shallow state": {"route": "PET-MAD's route has 1 saddle. DFT tried the tops of 3 routes.", "inward": {"barrier_eV": {"rev-vdW-DF2": 1.0, "RPBE": 0.99, "BEEF-vdW": 1.03, "r²SCAN+rVV10": 1.09, "range": "0.10 eV, 10% of their mean size"}, "rev-vdW-DF2_zero_point_change_to_the_top_eV": -0.01, "rev-vdW-DF2_prefactor_at_300_°C_per_s": "9.4e+12", "log10_rate_constant_per_s": {"rev-vdW-DF2": [2.4, 4.2, 5.6], "RPBE": [2.5, 4.4, 5.7], "BEEF-vdW": [2.0, 4.0, 5.4], "r²SCAN+rVV10": [1.4, 3.5, 4.9], "range": [1.1, 0.9, 0.8]}}, "outward": {"barrier_eV": {"rev-vdW-DF2": 0.44, "RPBE": 0.4, "BEEF-vdW": 0.41, "r²SCAN+rVV10": 0.44, "range": "0.04 eV, 9% of their mean size"}, "rev-vdW-DF2_zero_point_change_to_the_top_eV": -0.01, "rev-vdW-DF2_prefactor_at_300_°C_per_s": "9.0e+12", "log10_rate_constant_per_s": {"rev-vdW-DF2": [8.4, 9.2, 9.8], "RPBE": [8.8, 9.6, 10.1], "BEEF-vdW": [8.6, 9.4, 10.0], "r²SCAN+rVV10": [8.4, 9.2, 9.8], "range": [0.4, 0.4, 0.3]}}, "top_in_rev-vdW-DF2": {"depth_Å": 0.65, "height_over_the_clean_face's_outermost_atoms_Å": -1.01, "nearest_neighbours_Å": {"Si": [1.68], "Sc": [1.9, 1.92]}, "nearest_other_guest_Å": 3.66, "bader_charge_e": -0.71, "largest_move_of_a_film_atom_Å": 0.4, "strain_energy_of_the_film_without_its_guests_on_the_structures_mesh_eV": 1.32, "wavenumbers_cm-1": "1155 1521", "it_and_its_neighbours_Å": "H 0.00 0.00 -1.01; Si 1.34 -0.73 -0.32; Sc -0.80 1.21 0.22; Sc -0.71 -0.74 -2.64; H -0.70 2.85 1.43; H -2.74 1.74 0.68; H -2.71 -2.61 1.12; H 1.26 -3.19 0.69; H 3.21 2.81 1.39"}, "minima_on_its_two_sides_in_rev-vdW-DF2": {"outer": {"is": "on the face", "depth_Å": -0.1, "eV_against_the_top_on_the_structures_mesh": -0.28}, "inner": {"is": "shallow", "depth_Å": 1.64, "eV_against_the_top_on_the_structures_mesh": -0.44}}}, "from the shallow state to the deep state": {"route": "PET-MAD's route has 2 saddles, of which DFT tried the highest 2. DFT tried the tops of 3 routes.", "inward": {"no_single_barrier_or_rate": "On PET-MAD the route passes a minimum 0.8 eV under this state, at a depth of 3.6 Å, from which it has to climb 0.7 eV. If it is that deep, it would hold the atom, and the top's height wouldn't give the time that this way takes.", "top_over_this_state_eV": {"rev-vdW-DF2": 0.18, "RPBE": 0.15, "BEEF-vdW": 0.16, "r²SCAN+rVV10": 0.16, "range": "0.03 eV, 18% of their mean size"}}, "outward": {"barrier_eV": {"rev-vdW-DF2": 0.84, "RPBE": 0.82, "BEEF-vdW": 0.85, "r²SCAN+rVV10": 0.91, "range": "0.09 eV, 11% of their mean size"}, "rev-vdW-DF2_zero_point_change_to_the_top_eV": 0.02, "rev-vdW-DF2_prefactor_at_300_°C_per_s": "8.5e+12", "log10_rate_constant_per_s": {"rev-vdW-DF2": [3.8, 5.4, 6.5], "RPBE": [4.0, 5.6, 6.7], "BEEF-vdW": [3.7, 5.3, 6.5], "r²SCAN+rVV10": [3.1, 4.8, 6.1], "range": [0.9, 0.8, 0.6]}}, "top_in_rev-vdW-DF2": {"depth_Å": 2.15, "height_over_the_clean_face's_outermost_atoms_Å": -2.41, "nearest_neighbours_Å": {"Si": [1.68], "Sc": [1.93, 1.95]}, "nearest_other_guest_Å": 3.97, "bader_charge_e": -0.72, "largest_move_of_a_film_atom_Å": 0.31, "strain_energy_of_the_film_without_its_guests_on_the_structures_mesh_eV": 0.98, "wavenumbers_cm-1": "1086 1590", "it_and_its_neighbours_Å": "H 0.00 0.00 -2.41; Si 1.65 -0.03 -2.12; Sc -0.47 -1.86 -2.61; Sc -0.50 1.87 -2.60; H -0.44 1.78 1.34; H -2.44 0.66 0.66; H 1.53 3.66 1.01; H -2.44 3.07 0.67; H 3.51 1.78 1.36"}, "minima_on_its_two_sides_in_rev-vdW-DF2": {"outer": {"is": "shallow", "depth_Å": 1.64, "eV_against_the_top_on_the_structures_mesh": -0.18}, "inner": {"is": "deep", "depth_Å": 3.61, "eV_against_the_top_on_the_structures_mesh": -0.8}}}}, "run_times": ["rev-vdW-DF2 single points on a crystal at several volumes in VASP (4 atoms): 665 s on 16 vCPUs (AMD EPYC).", "RPBE single points on a crystal at several volumes in VASP (4 atoms): 237 s on 16 vCPUs (AMD EPYC).", "BEEF-vdW single points on a crystal at several volumes in VASP (4 atoms): 801 s on 16 vCPUs (Intel Xeon).", "r²SCAN+rVV10 single points on a crystal at several volumes in VASP (4 atoms): 716 s on 16 vCPUs (Intel Xeon).", "a search with the learned potential PET-MAD, 9 runs (48 to 54 atoms): 15 to 667 s each on 16 vCPUs (AMD EPYC, Intel Xeon).", "rev-vdW-DF2 relaxation of a slab in VASP, with the learned potential PET-MAD choosing the steps, 19 runs (48 to 54 atoms): 477 to 1,038 s each on 16 vCPUs (AMD EPYC, Intel Xeon).", "rev-vdW-DF2 single point on a slab in VASP, with Bader's charges by critic2, 11 runs (48 to 54 atoms): 321 to 669 s each on 16 vCPUs (AMD EPYC, Intel Xeon).", "RPBE, BEEF-vdW and r²SCAN+rVV10 single points on a slab in VASP, 6 runs (48 to 54 atoms): 854 to 1,736 s each on 16 vCPUs (AMD EPYC, Intel Xeon).", "rev-vdW-DF2 test for spin in VASP (48 atoms): 1,075 s on 16 vCPUs (Intel Xeon).", "rev-vdW-DF2 test for spin, force constants of a guest, and single point without it in VASP, 6 runs (54 atoms): 1,604 to 1,909 s each on 16 vCPUs (AMD EPYC, Intel Xeon).", "rev-vdW-DF2 search for a saddle in VASP, with the learned potential PET-MAD choosing the steps, 6 runs (54 atoms): 966 to 2,184 s each on 16 vCPUs (AMD EPYC, Intel Xeon).", "rev-vdW-DF2 relaxations from a saddle's two sides in VASP, with the learned potential PET-MAD choosing the steps, 2 runs (54 atoms): 1,289 to 1,792 s each on 16 vCPUs (AMD EPYC, Intel Xeon).", "rev-vdW-DF2 band between two minima in VASP, with the learned potential PET-MAD choosing the steps (54 atoms): 5,651 s on 32 vCPUs (AMD EPYC).", "rev-vdW-DF2 relaxation of a molecule, and its single points in four functionals, in VASP (2 atoms): 132 s on 16 vCPUs (AMD EPYC)."]}